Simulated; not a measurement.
{"formula": "Sc3AgAl2", "space_group": "P4/mmm", "property": "optical response and colour of a metal", "method": {"name": "r²SCAN", "program": "dft", "known_error": "In our tests on 21 metals, its reflectance near 633 nm missed the measured one by 4 percentage points in the median, but by 19 to 28 in copper, TiN and AuAl₂, and in an earlier test by 38 in VN."}, "notes": ["The spectrum is that of independent particles, without local fields or spin–orbit coupling. The free electrons' damping isn't calculated, but taken as 0.1 eV. The transitions between bands are smeared by 0.1 eV, and their lifetimes, which would smooth peaks and dips, are left out.", "A reflectance is a flat surface's at normal incidence, and the colour is that of its mirror reflection in daylight. They and ε are means over polarisations. The film is free-standing and has that mean ε, and the sunlight is AM1.5G. The sphere is far smaller than the wavelength, and a value for a range is a mean over photon energy.", "The lowest plasmon is taken as the first energy at which ε₁ rises through zero with an ε₂ under 2, or under 5 if that zero is sharp. The strongest peak of energy loss can lie far higher. Over 8 eV ε₁ often grazes zero, so the plasmon can be many eV wide, and another zero could have counted. Its energy hasn't been tested against measurement."], "structure": {"cell": {"a": 3.273, "c": 10.957}, "sites": [["Sc", "1a", 0, 0, 0], ["Sc", "2g", 0, 0, 0.3328], ["Ag", "1d", 0.5, 0.5, 0.5], ["Al", "2h", 0.5, 0.5, 0.1682]], "relaxed_in": "r²SCAN", "starting_structure": "a calculated one from the Alexandria database"}, "values": {"unscreened_plasma_energy_of_free_electrons_eV": 3.34, "least_unscreened_plasma_energy_over_polarisations_eV": 3.29, "polarisation_of_plasmon_and_onset": "none, as they are those of the mean ε", "lowest_plasmon_eV": 13.24, "interband_onset_eV": null, "reflectance_percent": {"450 nm": 50, "550 nm": 58, "633 nm": 59, "650 nm": 59}, "permittivity_at_633_nm": {"ε1": -1.8, "ε2": 24}, "interband_ε2": {"0.5 eV": 36, "0.75 eV": 31, "1 eV": 26, "1.25 eV": 28, "1.5 eV": 28, "2 eV": 23, "3 eV": 9.7, "5 eV": 6.0}, "plasmonic_quality_−ε1/ε2_at_633_nm": 0.07, "colour_CIELAB": {"L*": 81, "a*": -2, "b*": 7, "C*": 7}, "sunlight_absorbed_by_an_opaque_piece_percent": 43, "daylight_through_a_10_nm_film_percent": 23, "width_of_hyperbolic_range_eV": 0.0, "absorption_of_a_small_sphere_in_water_um2_per_um3": {"400 to 700 nm": 19, "700 to 1350 nm": 4.7}, "mean_interband_ε2_from_800_to_2500_nm": 29}, "ground_state": {"method": "r²SCAN", "program": "dft", "energy_above_hull_meV_per_atom": 10, "magnetic_order": "none"}, "notes_on_the_results": {"notes": ["The free electrons' plasma energy is 3.34 eV (3.3 across c and 3.4 along c). The mean ε₁ first rises through zero at 0.69 eV, but with an ε₂ of 34 that is too damped to count as a plasmon. The lowest zero that is sharp, or has little loss, is the plasmon at 13.24 eV.", "Up to 8 eV, the mean ε₂ of the transitions between bands has a local peak of 11 at 6.0 eV. It is already over 1 at 0.3 eV, the lowest energy that is looked at, so no onset is given. A clear window, in which it stays under 1 just above the plasmon, is looked for only where the plasmon lies under 5 eV.", "At 633 nm, by axis, ε is 0.76 + 29i across c and −6.9 + 15i along c.", "Between 0.5 and 5 eV, a small sphere of it in water absorbs with its most prominent peak at 4.68 eV, where its cross-section for each volume is 66 μm² per μm³ and ε is −0.81 + 5.7i for the polarisation that absorbs most. The sphere's plasmon needs ε₁ near −3.5 and a small ε₂.", "From 1.41 eV to 1.97 eV, ε₁ is negative for one polarisation and positive for another, and that is the widest of several such stretches. But to count as hyperbolic it has to be larger in size than ε₂ in both, and no such range is 0.05 eV wide. Within that stretch it comes nearest at 1.58 eV, where ε is 7.3 + 25i across c and −9.5 + 31i along c."]}, "run_times": {"this_property": ["r²SCAN single point with independent-particle optics (6 atoms, 484 k-points, 242-point k-mesh for the optics, 81 bands, k·p interpolation between the k-points): 53 s on 4 vCPUs (AMD EPYC)."]}}